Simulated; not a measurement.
{"formula": "Ba3Sr2Ga2", "space_group": "C2/m", "property": "altermagnetism and spin splitting", "method": {"name": "r²SCAN", "program": "dft", "known_error": "Its classing of a given order agreed with a second analysis for all 137 antiferromagnets in our tests, so it is as sure as the calculated order and structure."}, "caution": "The crystal's structure or ground state is in some doubt; see the notes after the results.", "structure": {"cell": {"a": 15.29, "b": 4.389, "c": 10.129, "beta": 112.88}, "sites": [["Ba", "2a", 0, 0, 0], ["Ba", "4i", 0.1218, 0, 0.4312], ["Sr", "4i", 0.3281, 0, 0.172], ["Ga", "4i", 0.3194, 0, 0.7893]], "relaxed_in": "r²SCAN", "starting_structure": "a calculated one from the Alexandria database"}, "values": {"is_altermagnet": false, "largest_spin_moment_within_a_sphere_μB": 0.17}, "ground_state": {"method": "r²SCAN", "program": "dft", "energy_above_hull_meV_per_atom": 53, "magnetic_order": "antiferromagnetic"}, "notes_on_the_results": {"notes": ["In the calculated order, spins are opposed in all of the Ga–Ga pairs at 4.39 Å and in all at 5.51 Å. The real crystal's pattern can be another.", "It isn't an altermagnet, since a translation takes one spin's atoms to the other's, which makes the two spins' bands the same at every k-point. None of the orders that were searched is one.", "The remaining notes are on the crystal's structure and ground state.", "DFT often gives a metal weak moments that the real one lacks, so this one's may not be real.", "In its magnetic order, a distortion strains the crystal by up to 0.4% and shifts atoms by up to 0.02 Å, which is averaged out in the structure that is given."]}}